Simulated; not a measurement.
{"formula": "CaY2ZrN4", "space_group": "P2/m", "property": "phonon spectrum", "method": {"name": "harmonic phonons by finite displacements in r²SCAN", "program": "Our DFT code for the forces and phonopy 4.13 for the interpolation, with our own scripts for the force constants and sums", "known_error": "In our tests of r²SCAN, 11 of 136 crystals with a measured structure had an imaginary mode, and in 7 crystals whose lowest mode was at 20i to 73i cm⁻¹, VASP's lay within 9 cm⁻¹ of it."}, "notes": ["The force constants are from frozen waves at 8 distinct wavevectors, on a superlattice that is at least 6 Å across.", "The electrons are smeared by 0.15 eV, which weakens any anomaly that comes from the Fermi surface.", "The zone's boundary is listed only where a wave doubles the cell.", "In a metal an imaginary mode can depend on the functional: in our test on a compound without moments, one of about 70i cm⁻¹ in r²SCAN was a real 75 in PBEsol.", "The k-points can move a metal's low modes far: in our tests a denser mesh raised one by half in one metal, and made a large imaginary one real in another.", "The dispersion's lines are in the reciprocal axes of the conventional cell, and run from Γ up to the wave that doubles the primitive cell. A point with * is interpolated, which is least sure for the lowest branches, and can make a real mode imaginary. On a superlattice under 10 Å across, a low mode with * can be off by half or more, as one was in our test of HfVGe.", "A negative frequency is an imaginary one.", "Wavevectors q are in the reciprocal axes of the conventional cell."], "caution": "Some of these results are doubtful; see the notes after them.", "structure": {"cell": {"a": 5.851, "b": 3.401, "c": 5.904, "beta": 108.98}, "sites": [["Ca", "1a", 0, 0, 0], ["Y", "1e", 0.5, 0.5, 0], ["Y", "1g", 0.5, 0, 0.5], ["Zr", "1f", 0, 0.5, 0.5], ["N", "2m", 0.2393, 0, 0.734], ["N", "2n", 0.2465, 0.5, 0.2709]], "relaxed_in": "r²SCAN", "starting_structure": "a calculated one from the Alexandria database"}, "values": {"has_imaginary_modes": true, "most_imaginary_frequency_cm-1": -188, "most_imaginary_at": "q = (1/2, 1/2, 1/2)", "highest_frequency_cm-1": 629, "optical_frequencies_at_gamma_cm-1": [-152, -109, 56, 118, 141, 182, 186, 230, 233, 320, 328, 342, 346, 350, 362, 377, 436, 462, 510, 573, 601], "frequencies_at_zone_boundary_cm-1": {"q = (1/2, 1/2, 1/2)": [-188, 56, 117, 123, 143, 170, 183, 225, 240, 243, 262, 315, 334, 336, 346, 347, 347, 434, 453, 463, 485, 486, 572, 603], "q = (1/2, 0, 1/2)": [-64, 75, 96, 123, 149, 155, 192, 200, 202, 202, 211, 268, 274, 294, 299, 349, 381, 382, 436, 485, 529, 559, 564, 589], "q = (1/2, 1/2, 0)": [-48, 118, 141, 148, 170, 195, 201, 255, 258, 260, 282, 295, 298, 322, 358, 369, 416, 450, 464, 469, 484, 523, 526, 574], "q = (0, 0, 1/2)": [-33, 75, 110, 115, 141, 151, 201, 203, 206, 215, 252, 270, 279, 304, 311, 352, 388, 427, 436, 462, 502, 549, 586, 598], "q = (1/2, 0, 0)": [7, 88, 105, 120, 166, 174, 190, 199, 216, 234, 237, 265, 273, 303, 333, 336, 387, 427, 428, 469, 522, 529, 590, 598], "q = (0, 1/2, 0)": [52, 85, 161, 165, 174, 197, 218, 253, 261, 274, 277, 288, 295, 348, 375, 396, 407, 443, 455, 462, 490, 519, 546, 573], "q = (0, 1/2, 1/2)": [81, 112, 156, 169, 170, 186, 196, 254, 258, 264, 275, 296, 306, 314, 342, 388, 417, 444, 446, 478, 498, 518, 534, 567]}, "dispersion_cm-1": {"(ζ, 0, 0)": {"ζ = 0": [-152, -109, 0, 0, 0, 56, 118, 141, 182, 186, 230, 233, 320, 328, 342, 346, 350, 362, 377, 436, 462, 510, 573, 601], "ζ = 1/8*": [-106, -95, 36, 38, 68, 118, 143, 144, 184, 186, 234, 241, 315, 328, 340, 343, 345, 365, 387, 435, 462, 512, 577, 607], "ζ = 1/4*": [-65, 36, 76, 96, 122, 131, 152, 177, 186, 214, 239, 288, 302, 324, 332, 340, 366, 373, 415, 433, 467, 518, 571, 623], "ζ = 3/8*": [-33, 76, 99, 122, 161, 163, 179, 186, 188, 225, 253, 267, 287, 316, 329, 338, 382, 419, 429, 451, 494, 540, 555, 624], "ζ = 1/2": [7, 88, 105, 120, 166, 174, 190, 199, 216, 234, 237, 265, 273, 303, 333, 336, 387, 427, 428, 469, 522, 529, 590, 598]}, "(0, ζ, 0)": {"ζ = 0": [-152, -109, 0, 0, 0, 56, 118, 141, 182, 186, 230, 233, 320, 328, 342, 346, 350, 362, 377, 436, 462, 510, 573, 601], "ζ = 1/8*": [-132, 42, 62, 68, 106, 114, 130, 170, 179, 206, 236, 270, 310, 333, 336, 340, 352, 389, 399, 440, 462, 507, 557, 591], "ζ = 1/4*": [-85, 70, 128, 139, 142, 173, 182, 183, 218, 251, 272, 288, 317, 326, 331, 362, 399, 413, 447, 460, 479, 500, 516, 565], "ζ = 3/8*": [8, 84, 159, 160, 162, 195, 199, 237, 247, 270, 284, 289, 307, 326, 361, 371, 435, 450, 453, 461, 492, 511, 527, 554], "ζ = 1/2": [52, 85, 161, 165, 174, 197, 218, 253, 261, 274, 277, 288, 295, 348, 375, 396, 407, 443, 455, 462, 490, 519, 546, 573]}, "(0, 0, ζ)": {"ζ = 0": [-152, -109, 0, 0, 0, 56, 118, 141, 182, 186, 230, 233, 320, 328, 342, 346, 350, 362, 377, 436, 462, 510, 573, 601], "ζ = 1/8*": [-122, -97, 29, 37, 65, 114, 142, 144, 183, 187, 233, 245, 319, 325, 336, 343, 351, 366, 388, 435, 462, 511, 578, 605], "ζ = 1/4*": [-70, -48, 76, 76, 113, 124, 144, 186, 193, 200, 235, 294, 309, 314, 334, 341, 366, 374, 428, 433, 463, 516, 576, 618], "ζ = 3/8*": [-45, 57, 105, 112, 134, 143, 173, 195, 203, 212, 244, 285, 291, 305, 320, 351, 383, 416, 429, 463, 482, 538, 564, 620], "ζ = 1/2": [-33, 75, 110, 115, 141, 151, 201, 203, 206, 215, 252, 270, 279, 304, 311, 352, 388, 427, 436, 462, 502, 549, 586, 598]}}, "density_of_states": {"bin_width_cm-1": 40, "percent_of_modes": [1, 3, 7, 8, 11, 7, 10, 10, 7, 6, 7, 8, 6, 5, 5, 1], "percent_imaginary": 1.8}, "mean_frequency_cm-1": null, "zero_point_energy_meV_per_atom": null, "vibrational_entropy_J_per_K_mol_atoms": null, "isochoric_heat_capacity_J_per_K_mol_atoms": null}, "ground_state": {"method": "r²SCAN", "program": "our DFT code", "energy_above_hull_meV_per_atom": 80, "magnetic_order": "none"}, "notes_on_the_results": {"notes": ["The imaginary modes weren't calculated again with more k-points, although too few can make one where the bands are steep.", "There are imaginary modes at 5 of the 8 wavevectors that were calculated. The lowest calculated mode is 188i cm⁻¹ at q = (1/2, 1/2, 1/2). It has 60% of its kinetic energy on N, 25% on Zr and 15% on Y. N moves furthest. So the crystal, as calculated, would distort at 0 K, unless zero-point motion prevents it. Heat can make such a structure stable, which harmonic phonons can't show.", "The sums over the modes don't count as values, since they need every mode to be real. With every imaginary mode, which is 1.8% of all, taken as a real one of the same size, the sums over the zone give a mean frequency of 305 cm⁻¹, a zero-point energy of 56.8 meV per atom, and at 298 K an entropy of 21.8 and a heat capacity of 20.4 J/(K·mol of atoms).", "It's calculated as a metal, without LO–TO splitting, so if the real crystal has a gap, the top of each band of modes may be too low.", "The remaining notes are on the crystal's structure and ground state.", "The ground state's bands, in r²SCAN, touch or overlap only slightly, and that functional can close a real gap."]}, "run_times": {"this_property": ["Our DFT code, r²SCAN single point, 78 runs: from 14 s (8 atoms, 960 k-points) to 98 s (16 atoms, 480 k-points) on 16 vCPUs, summing to 54 min.", "phonopy, phonon spectrum and thermal properties from given force constants (8 atoms): 1 s on 4 vCPUs (Intel Xeon).", "phonopy, phonon density of states from given force constants (8 atoms): 1 s on 4 vCPUs (Intel Xeon).", "phonopy, phonon dispersion from given force constants (8 atoms): 2 s on 4 vCPUs (Intel Xeon).", "Together these used 14 vCPU-hours."]}}